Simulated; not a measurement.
{"material": "amorphous Sc₀.₅Ta₀.₅O₁.₇₁N₀.₁₉ on 4H-SiC", "family": "amorphous insulators on GaN and silicon carbide", "design": {"channel": "4H-SiC", "host": "Sc", "guest": "Ta", "share": 0.5, "nitrogen": 0.1}, "what": "one periodic stack of amorphous Sc₀.₅Ta₀.₅O₁.₇₁N₀.₁₉ and 4H-SiC(0001), with two interfaces", "formula": "Sc17Ta17C120H24N8O68Si120", "method": "Quenched from the melt with the learned potential PET-MAD, and partly relaxed in r²SCAN with the channel's inner planes held. The barriers use this stack's line-up, HSE06 edges for the channel, and dielectric-dependent PBE0 edges for the vibrating glass. The channel is two mirrored halves, whose backs are capped with hydrogen and face each other across a gap.", "check_against_measurements": {"summary": "Barriers for holes were compared with 18 photoemission values from three groups, mostly of simple oxides on GaN. A change of insulator within one group's values was 0.63 eV off, against 1.03 eV for predicting no change, but among the metal oxides alone it was hardly better than predicting no change. Barriers for electrons failed the same check (1.6 eV off, no better than no change), and oxynitrides, the interface's own dipole and the other properties are unchecked.", "properties": {"barrier for holes": {"bar": "missed, with an error in a change of 0.63 eV, where 0.5 was allowed and predicting no change gives 1.03", "least_change_taken_as_resolved": "0.65 eV"}}, "failed": {"barrier for electrons": "an error in a change of 1.63 eV, against a bar of 0.50 and 1.60 for predicting no change"}}, "known_limit": "Against 12 measured cases on GaN and SiC, ten of this method's conduction edges were within about 0.8 eV, as often high as low. MgO's was about 3 eV too low, and that of an oxide of Al and Ti 1.5 eV too high. So a change in the barrier for electrons between insulators was no better than predicting none.", "caveats": ["By our own rule, a cell is partly crystallised if its cations' strongest Bragg peak is over half a perfect crystal's. Glassy ones have 0.15 to 0.4 of it, and some lie between.", "The hybrid's gaps of these glasses can miss those of real films by about 2 eV either way. Silica's is 9.9 eV against a measured 8.9 (Afanas'ev and Stesmans, 2000), and MgO's barriers on GaN are 2.3 eV for holes and 0.1 for electrons, against a measured 1.2 and 2.8 (Supardan and colleagues, 2019)."], "quench_ps": 13.8, "partly_crystallised": false, "strongest_bragg_peak_of_the_cations": 0.224, "barriers_ev": {"electrons": 0.376, "holes": 1.508}, "r2scan_gap_at_one_k_point_ev": 2.302, "largest_force_left_ev_angstrom": 0.48, "structure_from_learned_potential": {"lattice_angstrom": [[9.228, 5.328, 0.0], [-9.228, 5.328, 0.0], [0.0, 0.0, 46.355]], "sites_fractional": [["Si", 0.9984, 0.5016, 0.5915], ["Si", 0.1666, 0.8357, 0.5917], ["Si", 0.0013, 0.0012, 0.5919], ["Si", 0.1673, 0.3358, 0.5905], ["Si", 0.3339, 0.6672, 0.5899], ["Si", 0.3303, 0.1673, 0.591], ["Si", 0.4995, 0.5008, 0.5905], ["Si", 0.6685, 0.8324, 0.5912], ["Si", 0.4991, 0.9997, 0.592], ["Si", 0.6648, 0.3331, 0.5903], ["Si", 0.8327, 0.6677, 0.5898], ["Si", 0.8339, 0.1679, 0.5916], ["C", 0.1659, 0.6684, 0.5782], ["C", 0.3333, 0.0008, 0.5781], ["C", 0.1647, 0.1674, 0.5776], ["C", 0.3331, 0.5009, 0.5766], ["C", 0.5016, 0.835, 0.5782], ["C", 0.498, 0.3326, 0.5774], ["C", 0.6662, 0.6668, 0.5766], ["C", 0.8347, 0.0014, 0.5784], ["C", 0.6661, 0.1655, 0.578], ["C", 0.8327, 0.5002, 0.5774], ["C", 0.0011, 0.8354, 0.5778], ["C", 0.9994, 0.3351, 0.578], ["Si", 0.1662, 0.6669, 0.5371], ["Si", 0.3334, 0.0, 0.5371], ["Si", 0.1661, 0.1667, 0.5369], ["Si", 0.3333, 0.5, 0.5365], ["Si", 0.5005, 0.8338, 0.5371], ["Si", 0.4995, 0.3332, 0.5368], ["Si", 0.6664, 0.6666, 0.5365], ["Si", 0.8338, 0.0003, 0.5372], ["Si", 0.6663, 0.166, 0.5371], ["Si", 0.8332, 0.4999, 0.5367], ["Si", 0.0003, 0.834, 0.5369], ["Si", 0.9998, 0.3337, 0.537], ["C", 0.1667, 0.5, 0.5234], ["C", 0.3333, 0.8333, 0.5234], ["C", 0.1667, 1.0, 0.5234], ["C", 0.3333, 0.3333, 0.5234], ["C", 0.5, 0.6667, 0.5234], ["C", 0.5, 0.1667, 0.5234], ["C", 0.6667, 0.5, 0.5234], ["C", 0.8333, 0.8333, 0.5234], ["C", 0.6667, 1.0, 0.5234], ["C", 0.8333, 0.3333, 0.5234], ["C", 0.0, 0.6667, 0.5234], ["C", 0.0, 0.1667, 0.5234], ["Si", 0.1667, 0.5, 0.4826], ["Si", 0.3333, 0.8333, 0.4826], ["Si", 0.1667, 1.0, 0.4826], ["Si", 0.3333, 0.3333, 0.4826], ["Si", 0.5, 0.6667, 0.4826], ["Si", 0.5, 0.1667, 0.4826], ["Si", 0.6667, 0.5, 0.4826], ["Si", 0.8333, 0.8333, 0.4826], ["Si", 0.6667, 1.0, 0.4826], ["Si", 0.8333, 0.3333, 0.4826], ["Si", 0.0, 0.6667, 0.4826], ["Si", 0.0, 0.1667, 0.4826], ["C", 0.1667, 0.6667, 0.4689], ["C", 0.3333, 0.0, 0.4689], ["C", 0.1667, 0.1667, 0.4689], ["C", 0.3333, 0.5, 0.4689], ["C", 0.5, 0.8333, 0.4689], ["C", 0.5, 0.3333, 0.4689], ["C", 0.6667, 0.6667, 0.4689], ["C", 0.8333, 0.0, 0.4689], ["C", 0.6667, 0.1667, 0.4689], ["C", 0.8333, 0.5, 0.4689], ["C", 0.0, 0.8333, 0.4689], ["C", 0.0, 0.3333, 0.4689], ["Si", 0.1667, 0.6667, 0.4282], ["Si", 0.3333, 0.0, 0.4282], ["Si", 0.1667, 0.1667, 0.4282], ["Si", 0.3333, 0.5, 0.4282], ["Si", 0.5, 0.8333, 0.4282], ["Si", 0.5, 0.3333, 0.4282], ["Si", 0.6667, 0.6667, 0.4282], ["Si", 0.8333, 0.0, 0.4282], ["Si", 0.6667, 0.1667, 0.4282], ["Si", 0.8333, 0.5, 0.4282], ["Si", 0.0, 0.8333, 0.4282], ["Si", 0.0, 0.3333, 0.4282], ["C", 1.0, 0.5, 0.4148], ["C", 0.1667, 0.8333, 0.4148], ["C", 0.0, 0.0, 0.4148], ["C", 0.1667, 0.3333, 0.4148], ["C", 0.3333, 0.6667, 0.4148], ["C", 0.3333, 0.1667, 0.4148], ["C", 0.5, 0.5, 0.4148], ["C", 0.6667, 0.8333, 0.4148], ["C", 0.5, 1.0, 0.4148], ["C", 0.6667, 0.3333, 0.4148], ["C", 0.8333, 0.6667, 0.4148], ["C", 0.8333, 0.1667, 0.4148], ["Si", 1.0, 0.5, 0.3739], ["Si", 0.1667, 0.8333, 0.3739], ["Si", 0.0, 0.0, 0.3739], ["Si", 0.1667, 0.3333, 0.3739], ["Si", 0.3333, 0.6667, 0.3739], ["Si", 0.3333, 0.1667, 0.3739], ["Si", 0.5, 0.5, 0.3739], ["Si", 0.6667, 0.8333, 0.3739], ["Si", 0.5, 1.0, 0.3739], ["Si", 0.6667, 0.3333, 0.3739], ["Si", 0.8333, 0.6667, 0.3739], ["Si", 0.8333, 0.1667, 0.3739], ["C", 0.1667, 0.6667, 0.3603], ["C", 0.3333, 0.0, 0.3603], ["C", 0.1667, 0.1667, 0.3603], ["C", 0.3333, 0.5, 0.3603], ["C", 0.5, 0.8333, 0.3603], ["C", 0.5, 0.3333, 0.3603], ["C", 0.6667, 0.6667, 0.3603], ["C", 0.8333, 0.0, 0.3603], ["C", 0.6667, 0.1667, 0.3603], ["C", 0.8333, 0.5, 0.3603], ["C", 0.0, 0.8333, 0.3603], ["C", 0.0, 0.3333, 0.3603], ["H", 0.1667, 0.6667, 0.3372], ["H", 0.3333, 0.0, 0.3372], ["H", 0.1667, 0.1667, 0.3372], ["H", 0.3333, 0.5, 0.3372], ["H", 0.5, 0.8333, 0.3372], ["H", 0.5, 0.3333, 0.3372], ["H", 0.6667, 0.6667, 0.3372], ["H", 0.8333, 0.0, 0.3372], ["H", 0.6667, 0.1667, 0.3372], ["H", 0.8333, 0.5, 0.3372], ["H", 0.0, 0.8333, 0.3372], ["H", 0.0, 0.3333, 0.3372], ["Si", 0.9952, 0.4976, 0.9984], ["Si", 0.164, 0.8326, 0.9999], ["Si", 0.9996, 0.9999, 0.0001], ["Si", 0.1658, 0.3328, 0.0007], ["Si", 0.3315, 0.6697, 0.0001], ["Si", 0.3286, 0.1637, 0.9993], ["Si", 0.5, 0.5003, 0.0002], ["Si", 0.6636, 0.8311, 0.0008], ["Si", 0.4982, 0.0008, 0.9994], ["Si", 0.6662, 0.3337, 0.9994], ["Si", 0.8302, 0.6642, 0.9992], ["Si", 0.8318, 0.1664, 0.9995], ["C", 0.163, 0.6657, 0.0127], ["C", 0.3308, 0.999, 0.0134], ["C", 0.1654, 0.1661, 0.0136], ["C", 0.3324, 0.5015, 0.0131], ["C", 0.4981, 0.8348, 0.0138], ["C", 0.4964, 0.3309, 0.0128], ["C", 0.6651, 0.6655, 0.0142], ["C", 0.8327, 0.9995, 0.0136], ["C", 0.665, 0.1662, 0.0132], ["C", 0.8315, 0.4992, 0.0136], ["C", 0.9982, 0.8326, 0.013], ["C", 0.9992, 0.3331, 0.0132], ["Si", 0.1656, 0.6664, 0.0539], ["Si", 0.333, 0.9999, 0.0542], ["Si", 0.1664, 0.1664, 0.0544], ["Si", 0.3333, 0.5005, 0.0542], ["Si", 0.4997, 0.8339, 0.0543], ["Si", 0.4995, 0.3328, 0.0539], ["Si", 0.6666, 0.6663, 0.0544], ["Si", 0.8335, 0.0001, 0.0542], ["Si", 0.6665, 0.1666, 0.054], ["Si", 0.833, 0.4997, 0.054], ["Si", 0.9995, 0.833, 0.0541], ["Si", 0.9996, 0.3334, 0.054], ["C", 0.1667, 0.5, 0.0678], ["C", 0.3333, 0.8333, 0.0678], ["C", 0.1667, 1.0, 0.0678], ["C", 0.3333, 0.3333, 0.0678], ["C", 0.5, 0.6667, 0.0678], ["C", 0.5, 0.1667, 0.0678], ["C", 0.6667, 0.5, 0.0678], ["C", 0.8333, 0.8333, 0.0678], ["C", 0.6667, 1.0, 0.0678], ["C", 0.8333, 0.3333, 0.0678], ["C", 0.0, 0.6667, 0.0678], ["C", 0.0, 0.1667, 0.0678], ["Si", 0.1667, 0.5, 0.1086], ["Si", 0.3333, 0.8333, 0.1086], ["Si", 0.1667, 1.0, 0.1086], ["Si", 0.3333, 0.3333, 0.1086], ["Si", 0.5, 0.6667, 0.1086], ["Si", 0.5, 0.1667, 0.1086], ["Si", 0.6667, 0.5, 0.1086], ["Si", 0.8333, 0.8333, 0.1086], ["Si", 0.6667, 1.0, 0.1086], ["Si", 0.8333, 0.3333, 0.1086], ["Si", 0.0, 0.6667, 0.1086], ["Si", 0.0, 0.1667, 0.1086], ["C", 0.1667, 0.6667, 0.1222], ["C", 0.3333, 0.0, 0.1222], ["C", 0.1667, 0.1667, 0.1222], ["C", 0.3333, 0.5, 0.1222], ["C", 0.5, 0.8333, 0.1222], ["C", 0.5, 0.3333, 0.1222], ["C", 0.6667, 0.6667, 0.1222], ["C", 0.8333, 0.0, 0.1222], ["C", 0.6667, 0.1667, 0.1222], ["C", 0.8333, 0.5, 0.1222], ["C", 0.0, 0.8333, 0.1222], ["C", 0.0, 0.3333, 0.1222], ["Si", 0.1667, 0.6667, 0.163], ["Si", 0.3333, 0.0, 0.163], ["Si", 0.1667, 0.1667, 0.163], ["Si", 0.3333, 0.5, 0.163], ["Si", 0.5, 0.8333, 0.163], ["Si", 0.5, 0.3333, 0.163], ["Si", 0.6667, 0.6667, 0.163], ["Si", 0.8333, 0.0, 0.163], ["Si", 0.6667, 0.1667, 0.163], ["Si", 0.8333, 0.5, 0.163], ["Si", 0.0, 0.8333, 0.163], ["Si", 0.0, 0.3333, 0.163], ["C", 1.0, 0.5, 0.1764], ["C", 0.1667, 0.8333, 0.1764], ["C", 0.0, 0.0, 0.1764], ["C", 0.1667, 0.3333, 0.1764], ["C", 0.3333, 0.6667, 0.1764], ["C", 0.3333, 0.1667, 0.1764], ["C", 0.5, 0.5, 0.1764], ["C", 0.6667, 0.8333, 0.1764], ["C", 0.5, 1.0, 0.1764], ["C", 0.6667, 0.3333, 0.1764], ["C", 0.8333, 0.6667, 0.1764], ["C", 0.8333, 0.1667, 0.1764], ["Si", 1.0, 0.5, 0.2173], ["Si", 0.1667, 0.8333, 0.2173], ["Si", 0.0, 0.0, 0.2173], ["Si", 0.1667, 0.3333, 0.2173], ["Si", 0.3333, 0.6667, 0.2173], ["Si", 0.3333, 0.1667, 0.2173], ["Si", 0.5, 0.5, 0.2173], ["Si", 0.6667, 0.8333, 0.2173], ["Si", 0.5, 1.0, 0.2173], ["Si", 0.6667, 0.3333, 0.2173], ["Si", 0.8333, 0.6667, 0.2173], ["Si", 0.8333, 0.1667, 0.2173], ["C", 0.1667, 0.6667, 0.2309], ["C", 0.3333, 0.0, 0.2309], ["C", 0.1667, 0.1667, 0.2309], ["C", 0.3333, 0.5, 0.2309], ["C", 0.5, 0.8333, 0.2309], ["C", 0.5, 0.3333, 0.2309], ["C", 0.6667, 0.6667, 0.2309], ["C", 0.8333, 0.0, 0.2309], ["C", 0.6667, 0.1667, 0.2309], ["C", 0.8333, 0.5, 0.2309], ["C", 0.0, 0.8333, 0.2309], ["C", 0.0, 0.3333, 0.2309], ["H", 0.1667, 0.6667, 0.254], ["H", 0.3333, 0.0, 0.254], ["H", 0.1667, 0.1667, 0.254], ["H", 0.3333, 0.5, 0.254], ["H", 0.5, 0.8333, 0.254], ["H", 0.5, 0.3333, 0.254], ["H", 0.6667, 0.6667, 0.254], ["H", 0.8333, 0.0, 0.254], ["H", 0.6667, 0.1667, 0.254], ["H", 0.8333, 0.5, 0.254], ["H", 0.0, 0.8333, 0.254], ["H", 0.0, 0.3333, 0.254], ["O", 0.8389, 0.5373, 0.796], ["Sc", 0.4975, 0.3065, 0.6538], ["N", 0.6467, 0.1897, 0.9095], ["N", 0.8311, 0.16, 0.9624], ["O", 0.6279, 0.224, 0.6763], ["O", 0.6809, 0.8252, 0.6262], ["Sc", 0.2678, 0.5584, 0.7554], ["O", 0.9576, 0.6743, 0.8525], ["O", 0.1686, 0.1353, 0.9085], ["O", 0.1813, 0.2436, 0.8282], ["Sc", 0.6402, 0.817, 0.8879], ["O", 0.8261, 0.6713, 0.625], ["N", 0.4977, 0.5053, 0.6275], ["Ta", 0.2234, 0.9393, 0.8134], ["O", 0.3051, 0.5063, 0.9182], ["O", 0.733, 0.3511, 0.844], ["O", 0.3025, 0.2391, 0.7331], ["O", 0.4365, 0.6187, 0.7298], ["O", 0.9317, 0.5004, 0.6843], ["Ta", 0.9843, 0.3818, 0.7171], ["Ta", 0.1569, 0.9909, 0.6571], ["O", 0.0075, 0.0384, 0.7558], ["Ta", 0.1437, 0.9761, 0.9371], ["Ta", 0.9888, 0.6578, 0.8923], ["Sc", 0.1008, 0.6547, 0.6597], ["O", 0.1541, 0.9881, 0.8476], ["O", 0.779, 0.8084, 0.6796], ["Sc", 0.8113, 0.0359, 0.7603], ["O", 0.1671, 0.8431, 0.9636], ["N", 0.005, 0.0011, 0.9617], ["O", 0.079, 0.8203, 0.6785], ["O", 0.1034, 0.7813, 0.7916], ["O", 0.0115, 0.0059, 0.6279], ["Ta", 0.1841, 0.5283, 0.8847], ["O", 0.0508, 0.0499, 0.6822], ["O", 0.1949, 0.3387, 0.8783], ["O", 0.6752, 0.9914, 0.6741], ["O", 0.6315, 0.6548, 0.9107], ["Sc", 0.338, 0.8292, 0.9347], ["O", 0.5996, 0.8163, 0.8448], ["O", 0.0197, 0.3315, 0.9157], ["O", 0.6355, 0.9391, 0.7881], ["O", 0.3124, 0.1463, 0.9635], ["O", 0.0125, 0.8289, 0.9104], ["Sc", 0.5748, 0.804, 0.7018], ["Sc", 0.9634, 0.6195, 0.7615], ["O", 0.9897, 0.5039, 0.6271], ["Sc", 0.842, 0.3296, 0.9372], ["O", 0.3672, 0.6481, 0.7955], ["Sc", 0.9224, 0.8877, 0.714], ["Ta", 0.5134, 0.0205, 0.6686], ["O", 0.1074, 0.5771, 0.7411], ["O", 0.5615, 0.4531, 0.7208], ["O", 0.8223, 0.6564, 0.9645], ["O", 0.4926, 0.9926, 0.6278], ["Ta", 0.4954, 0.8245, 0.8143], ["O", 0.5055, 0.5067, 0.9648], ["Sc", 0.491, 0.6602, 0.9404], ["Sc", 0.2134, 0.4445, 0.8195], ["N", 0.6619, 0.3278, 0.9625], ["Ta", 0.6756, 0.6609, 0.6498], ["O", 0.4196, 0.2537, 0.8603], ["Sc", 0.7678, 0.5173, 0.7091], ["Sc", 0.6716, 0.5208, 0.9378], ["O", 0.3505, 0.0744, 0.6722], ["Ta", 0.9029, 0.4963, 0.8294], ["Ta", 0.8221, 0.9904, 0.9462], ["O", 0.8395, 0.1747, 0.6273], ["O", 0.0346, 0.4466, 0.812], ["O", 0.294, 0.6017, 0.8518], ["N", 0.1712, 0.6824, 0.9048], ["O", 0.3294, 0.6589, 0.6253], ["O", 0.1629, 0.8404, 0.6276], ["O", 0.3234, 0.0029, 0.9193], ["O", 0.4826, 0.8053, 0.9116], ["O", 0.3197, 0.1628, 0.6262], ["Ta", 0.2281, 0.1857, 0.8623], ["O", 0.2297, 0.3722, 0.7786], ["O", 0.8936, 0.2222, 0.7415], ["Ta", 0.3823, 0.4264, 0.7133], ["O", 0.4202, 0.8648, 0.6938], ["O", 0.7462, 0.8996, 0.7293], ["N", 0.2767, 0.0947, 0.7886], ["O", 0.8117, 0.982, 0.9063], ["O", 0.8905, 0.7051, 0.7311], ["Ta", 0.1729, 0.31, 0.9251], ["N", 0.6624, 0.8311, 0.964], ["O", 0.2013, 0.5471, 0.674], ["O", 0.6612, 0.3265, 0.6254], ["O", 0.6743, 0.5022, 0.6693], ["O", 0.9841, 0.4847, 0.9638], ["O", 0.3396, 0.3538, 0.6748], ["O", 0.8148, 0.4991, 0.9073], ["O", 0.1783, 0.3515, 0.6259], ["O", 0.4847, 0.0039, 0.9638], ["O", 0.3883, 0.9189, 0.8225], ["Sc", 0.8813, 0.0633, 0.6597], ["O", 0.175, 0.3256, 0.9652], ["Ta", 0.5132, 0.1791, 0.9368], ["Ta", 0.1966, 0.1853, 0.7669], ["Ta", 0.317, 0.506, 0.6503], ["O", 0.0018, 0.4757, 0.8693], ["O", 0.4963, 0.6323, 0.6747], ["O", 0.9283, 0.2564, 0.6821], ["O", 0.3383, 0.685, 0.9648], ["Sc", 0.8286, 0.3356, 0.6541], ["Sc", 0.6201, 0.3176, 0.881], ["O", 0.5031, 0.3322, 0.916], ["O", 0.1765, 0.3947, 0.7233], ["O", 0.8412, 0.4276, 0.7358]]}, "structure_after_r2scan": {"lattice_angstrom": [[9.228, 5.328, 0.0], [-9.228, 5.328, 0.0], [0.0, 0.0, 46.355]], "sites_fractional": [["Si", 0.9971, 0.4991, 0.5914], ["Si", 0.1651, 0.8329, 0.5919], ["Si", 0.0008, 0.9997, 0.5914], ["Si", 0.1675, 0.3355, 0.5912], ["Si", 0.3331, 0.6648, 0.5905], ["Si", 0.3293, 0.1653, 0.5914], ["Si", 0.4972, 0.4976, 0.5906], ["Si", 0.6683, 0.8318, 0.5908], ["Si", 0.4984, 0.9979, 0.5927], ["Si", 0.6637, 0.3315, 0.5909], ["Si", 0.8316, 0.6656, 0.5899], ["Si", 0.8334, 0.1655, 0.5911], ["C", 0.1654, 0.6666, 0.5785], ["C", 0.3324, 0.999, 0.5787], ["C", 0.1649, 0.1671, 0.5779], ["C", 0.3324, 0.4995, 0.5767], ["C", 0.5004, 0.8334, 0.5785], ["C", 0.497, 0.3304, 0.5777], ["C", 0.6649, 0.6648, 0.5767], ["C", 0.8344, 0.9998, 0.578], ["C", 0.6651, 0.1642, 0.5784], ["C", 0.8315, 0.4985, 0.5775], ["C", 0.9999, 0.8332, 0.5778], ["C", 0.9994, 0.3336, 0.5781], ["Si", 0.1662, 0.6667, 0.5372], ["Si", 0.3333, 0.9998, 0.5374], ["Si", 0.1663, 0.1669, 0.537], ["Si", 0.3332, 0.4998, 0.5366], ["Si", 0.5002, 0.8335, 0.5372], ["Si", 0.4993, 0.3327, 0.5369], ["Si", 0.666, 0.6661, 0.5366], ["Si", 0.8338, 0.0, 0.537], ["Si", 0.666, 0.1658, 0.5373], ["Si", 0.8329, 0.4995, 0.5368], ["Si", 0.0001, 0.8335, 0.5369], ["Si", 1.0, 0.3335, 0.5371], ["C", 0.1667, 0.5, 0.5234], ["C", 0.3333, 0.8333, 0.5234], ["C", 0.1667, 1.0, 0.5234], ["C", 0.3333, 0.3333, 0.5234], ["C", 0.5, 0.6667, 0.5234], ["C", 0.5, 0.1667, 0.5234], ["C", 0.6667, 0.5, 0.5234], ["C", 0.8333, 0.8333, 0.5234], ["C", 0.6667, 1.0, 0.5234], ["C", 0.8333, 0.3333, 0.5234], ["C", 0.0, 0.6667, 0.5234], ["C", 0.0, 0.1667, 0.5234], ["Si", 0.1667, 0.5, 0.4826], ["Si", 0.3333, 0.8333, 0.4826], ["Si", 0.1667, 1.0, 0.4826], ["Si", 0.3333, 0.3333, 0.4826], ["Si", 0.5, 0.6667, 0.4826], ["Si", 0.5, 0.1667, 0.4826], ["Si", 0.6667, 0.5, 0.4826], ["Si", 0.8333, 0.8333, 0.4826], ["Si", 0.6667, 1.0, 0.4826], ["Si", 0.8333, 0.3333, 0.4826], ["Si", 0.0, 0.6667, 0.4826], ["Si", 0.0, 0.1667, 0.4826], ["C", 0.1667, 0.6667, 0.4689], ["C", 0.3333, 0.0, 0.4689], ["C", 0.1667, 0.1667, 0.4689], ["C", 0.3333, 0.5, 0.4689], ["C", 0.5, 0.8333, 0.4689], ["C", 0.5, 0.3333, 0.4689], ["C", 0.6667, 0.6667, 0.4689], ["C", 0.8333, 0.0, 0.4689], ["C", 0.6667, 0.1667, 0.4689], ["C", 0.8333, 0.5, 0.4689], ["C", 0.0, 0.8333, 0.4689], ["C", 0.0, 0.3333, 0.4689], ["Si", 0.1667, 0.6667, 0.4282], ["Si", 0.3333, 0.0, 0.4282], ["Si", 0.1667, 0.1667, 0.4282], ["Si", 0.3333, 0.5, 0.4282], ["Si", 0.5, 0.8333, 0.4282], ["Si", 0.5, 0.3333, 0.4282], ["Si", 0.6667, 0.6667, 0.4282], ["Si", 0.8333, 0.0, 0.4282], ["Si", 0.6667, 0.1667, 0.4282], ["Si", 0.8333, 0.5, 0.4282], ["Si", 0.0, 0.8333, 0.4282], ["Si", 0.0, 0.3333, 0.4282], ["C", 1.0, 0.5, 0.4148], ["C", 0.1667, 0.8333, 0.4148], ["C", 0.0, 0.0, 0.4148], ["C", 0.1667, 0.3333, 0.4148], ["C", 0.3333, 0.6667, 0.4148], ["C", 0.3333, 0.1667, 0.4148], ["C", 0.5, 0.5, 0.4148], ["C", 0.6667, 0.8333, 0.4148], ["C", 0.5, 1.0, 0.4148], ["C", 0.6667, 0.3333, 0.4148], ["C", 0.8333, 0.6667, 0.4148], ["C", 0.8333, 0.1667, 0.4148], ["Si", 1.0, 0.5, 0.3739], ["Si", 0.1667, 0.8333, 0.3739], ["Si", 0.0, 0.0, 0.3739], ["Si", 0.1667, 0.3333, 0.3739], ["Si", 0.3333, 0.6667, 0.3739], ["Si", 0.3333, 0.1667, 0.3739], ["Si", 0.5, 0.5, 0.3739], ["Si", 0.6667, 0.8333, 0.3739], ["Si", 0.5, 1.0, 0.3739], ["Si", 0.6667, 0.3333, 0.3739], ["Si", 0.8333, 0.6667, 0.3739], ["Si", 0.8333, 0.1667, 0.3739], ["C", 0.1667, 0.6667, 0.3603], ["C", 0.3333, 0.0, 0.3603], ["C", 0.1667, 0.1667, 0.3603], ["C", 0.3333, 0.5, 0.3603], ["C", 0.5, 0.8333, 0.3603], ["C", 0.5, 0.3333, 0.3603], ["C", 0.6667, 0.6667, 0.3603], ["C", 0.8333, 0.0, 0.3603], ["C", 0.6667, 0.1667, 0.3603], ["C", 0.8333, 0.5, 0.3603], ["C", 0.0, 0.8333, 0.3603], ["C", 0.0, 0.3333, 0.3603], ["H", 0.1667, 0.6667, 0.3372], ["H", 0.3333, 0.0, 0.3372], ["H", 0.1667, 0.1667, 0.3372], ["H", 0.3333, 0.5, 0.3372], ["H", 0.5, 0.8333, 0.3372], ["H", 0.5, 0.3333, 0.3372], ["H", 0.6667, 0.6667, 0.3372], ["H", 0.8333, 0.0, 0.3372], ["H", 0.6667, 0.1667, 0.3372], ["H", 0.8333, 0.5, 0.3372], ["H", 0.0, 0.8333, 0.3372], ["H", 0.0, 0.3333, 0.3372], ["Si", 0.9984, 0.4989, 0.9989], ["Si", 0.1669, 0.8342, 0.0002], ["Si", 0.0034, 0.0014, 0.9999], ["Si", 0.1681, 0.3349, 0.0018], ["Si", 0.3344, 0.6699, 0.0], ["Si", 0.3319, 0.1659, 0.9992], ["Si", 0.5031, 0.5013, 0.0004], ["Si", 0.6662, 0.8321, 0.0008], ["Si", 0.5009, 0.0021, 0.9996], ["Si", 0.6699, 0.3348, 0.9995], ["Si", 0.8336, 0.6658, 0.9999], ["Si", 0.8351, 0.1679, 0.9995], ["C", 0.1662, 0.6671, 0.0126], ["C", 0.3336, 0.0008, 0.0133], ["C", 0.168, 0.1676, 0.0136], ["C", 0.3354, 0.5028, 0.0133], ["C", 0.5003, 0.8356, 0.0136], ["C", 0.4996, 0.3321, 0.0127], ["C", 0.6676, 0.6667, 0.0143], ["C", 0.8357, 0.0006, 0.0133], ["C", 0.6679, 0.167, 0.0132], ["C", 0.8344, 0.5004, 0.0138], ["C", 0.0013, 0.8343, 0.0131], ["C", 0.0011, 0.3341, 0.0136], ["Si", 0.1662, 0.6667, 0.0539], ["Si", 0.3335, 0.0002, 0.0541], ["Si", 0.1667, 0.1663, 0.0544], ["Si", 0.334, 0.5009, 0.0543], ["Si", 0.5, 0.8339, 0.0542], ["Si", 0.4999, 0.3328, 0.0539], ["Si", 0.6668, 0.6664, 0.0544], ["Si", 0.834, 0.0001, 0.0542], ["Si", 0.6669, 0.1666, 0.054], ["Si", 0.8333, 0.4998, 0.0541], ["Si", 0.0, 0.8334, 0.0541], ["Si", 0.9996, 0.3333, 0.0542], ["C", 0.1667, 0.5, 0.0678], ["C", 0.3333, 0.8333, 0.0678], ["C", 0.1667, 1.0, 0.0678], ["C", 0.3333, 0.3333, 0.0678], ["C", 0.5, 0.6667, 0.0678], ["C", 0.5, 0.1667, 0.0678], ["C", 0.6667, 0.5, 0.0678], ["C", 0.8333, 0.8333, 0.0678], ["C", 0.6667, 1.0, 0.0678], ["C", 0.8333, 0.3333, 0.0678], ["C", 0.0, 0.6667, 0.0678], ["C", 0.0, 0.1667, 0.0678], ["Si", 0.1667, 0.5, 0.1086], ["Si", 0.3333, 0.8333, 0.1086], ["Si", 0.1667, 1.0, 0.1086], ["Si", 0.3333, 0.3333, 0.1086], ["Si", 0.5, 0.6667, 0.1086], ["Si", 0.5, 0.1667, 0.1086], ["Si", 0.6667, 0.5, 0.1086], ["Si", 0.8333, 0.8333, 0.1086], ["Si", 0.6667, 1.0, 0.1086], ["Si", 0.8333, 0.3333, 0.1086], ["Si", 0.0, 0.6667, 0.1086], ["Si", 0.0, 0.1667, 0.1086], ["C", 0.1667, 0.6667, 0.1222], ["C", 0.3333, 0.0, 0.1222], ["C", 0.1667, 0.1667, 0.1222], ["C", 0.3333, 0.5, 0.1222], ["C", 0.5, 0.8333, 0.1222], ["C", 0.5, 0.3333, 0.1222], ["C", 0.6667, 0.6667, 0.1222], ["C", 0.8333, 0.0, 0.1222], ["C", 0.6667, 0.1667, 0.1222], ["C", 0.8333, 0.5, 0.1222], ["C", 0.0, 0.8333, 0.1222], ["C", 0.0, 0.3333, 0.1222], ["Si", 0.1667, 0.6667, 0.163], ["Si", 0.3333, 0.0, 0.163], ["Si", 0.1667, 0.1667, 0.163], ["Si", 0.3333, 0.5, 0.163], ["Si", 0.5, 0.8333, 0.163], ["Si", 0.5, 0.3333, 0.163], ["Si", 0.6667, 0.6667, 0.163], ["Si", 0.8333, 0.0, 0.163], ["Si", 0.6667, 0.1667, 0.163], ["Si", 0.8333, 0.5, 0.163], ["Si", 0.0, 0.8333, 0.163], ["Si", 0.0, 0.3333, 0.163], ["C", 1.0, 0.5, 0.1764], ["C", 0.1667, 0.8333, 0.1764], ["C", 0.0, 0.0, 0.1764], ["C", 0.1667, 0.3333, 0.1764], ["C", 0.3333, 0.6667, 0.1764], ["C", 0.3333, 0.1667, 0.1764], ["C", 0.5, 0.5, 0.1764], ["C", 0.6667, 0.8333, 0.1764], ["C", 0.5, 1.0, 0.1764], ["C", 0.6667, 0.3333, 0.1764], ["C", 0.8333, 0.6667, 0.1764], ["C", 0.8333, 0.1667, 0.1764], ["Si", 1.0, 0.5, 0.2173], ["Si", 0.1667, 0.8333, 0.2173], ["Si", 0.0, 0.0, 0.2173], ["Si", 0.1667, 0.3333, 0.2173], ["Si", 0.3333, 0.6667, 0.2173], ["Si", 0.3333, 0.1667, 0.2173], ["Si", 0.5, 0.5, 0.2173], ["Si", 0.6667, 0.8333, 0.2173], ["Si", 0.5, 1.0, 0.2173], ["Si", 0.6667, 0.3333, 0.2173], ["Si", 0.8333, 0.6667, 0.2173], ["Si", 0.8333, 0.1667, 0.2173], ["C", 0.1667, 0.6667, 0.2309], ["C", 0.3333, 0.0, 0.2309], ["C", 0.1667, 0.1667, 0.2309], ["C", 0.3333, 0.5, 0.2309], ["C", 0.5, 0.8333, 0.2309], ["C", 0.5, 0.3333, 0.2309], ["C", 0.6667, 0.6667, 0.2309], ["C", 0.8333, 0.0, 0.2309], ["C", 0.6667, 0.1667, 0.2309], ["C", 0.8333, 0.5, 0.2309], ["C", 0.0, 0.8333, 0.2309], ["C", 0.0, 0.3333, 0.2309], ["H", 0.1667, 0.6667, 0.254], ["H", 0.3333, 0.0, 0.254], ["H", 0.1667, 0.1667, 0.254], ["H", 0.3333, 0.5, 0.254], ["H", 0.5, 0.8333, 0.254], ["H", 0.5, 0.3333, 0.254], ["H", 0.6667, 0.6667, 0.254], ["H", 0.8333, 0.0, 0.254], ["H", 0.6667, 0.1667, 0.254], ["H", 0.8333, 0.5, 0.254], ["H", 0.0, 0.8333, 0.254], ["H", 0.0, 0.3333, 0.254], ["O", 0.8235, 0.4921, 0.792], ["Sc", 0.4946, 0.3086, 0.6551], ["N", 0.6598, 0.1987, 0.9092], ["N", 0.8405, 0.1632, 0.9621], ["O", 0.629, 0.2221, 0.677], ["O", 0.6828, 0.8265, 0.6258], ["Sc", 0.2647, 0.5302, 0.7556], ["O", 0.0133, 0.7107, 0.8502], ["O", 0.1825, 0.1486, 0.9074], ["O", 0.2115, 0.2262, 0.8227], ["Sc", 0.6476, 0.8159, 0.8876], ["O", 0.823, 0.6656, 0.6253], ["N", 0.4935, 0.4967, 0.6278], ["Ta", 0.1875, 0.8769, 0.8214], ["O", 0.3214, 0.4941, 0.9147], ["O", 0.7665, 0.4213, 0.8474], ["O", 0.254, 0.1881, 0.7433], ["O", 0.4325, 0.55, 0.7317], ["O", 0.9177, 0.4827, 0.6836], ["Ta", 0.9774, 0.3547, 0.7166], ["Ta", 0.1561, 0.9871, 0.6562], ["O", 0.9732, 0.0344, 0.7781], ["Ta", 0.153, 0.9785, 0.937], ["Ta", 0.0058, 0.6602, 0.8911], ["Sc", 0.0822, 0.6416, 0.6606], ["O", 0.1688, 0.9929, 0.8529], ["O", 0.7779, 0.8123, 0.6772], ["Sc", 0.7913, 0.012, 0.762], ["O", 0.1719, 0.8466, 0.9637], ["N", 0.0117, 0.0043, 0.9612], ["O", 0.0666, 0.8131, 0.6789], ["O", 0.0785, 0.7043, 0.7985], ["O", 0.0115, 0.0021, 0.6274], ["Ta", 0.198, 0.5323, 0.8837], ["O", 0.0515, 0.0437, 0.6817], ["O", 0.1946, 0.3446, 0.8677], ["O", 0.6769, 0.991, 0.6736], ["O", 0.6413, 0.6576, 0.911], ["Sc", 0.3462, 0.8304, 0.9351], ["O", 0.6044, 0.8035, 0.8448], ["O", 0.0368, 0.3381, 0.9139], ["O", 0.6094, 0.9148, 0.7884], ["O", 0.3177, 0.1514, 0.9632], ["O", 0.0291, 0.8327, 0.91], ["Sc", 0.5929, 0.8124, 0.7002], ["Sc", 0.9519, 0.5879, 0.7588], ["O", 0.986, 0.4972, 0.6271], ["Sc", 0.8555, 0.3365, 0.9373], ["O", 0.3644, 0.6247, 0.7958], ["Sc", 0.9173, 0.8505, 0.7085], ["Ta", 0.5119, 0.0189, 0.6698], ["O", 0.1027, 0.551, 0.7409], ["O", 0.5234, 0.3538, 0.7176], ["O", 0.8297, 0.6617, 0.9652], ["O", 0.4924, 0.9918, 0.6287], ["Ta", 0.4811, 0.7982, 0.8165], ["O", 0.5116, 0.5081, 0.9649], ["Sc", 0.4982, 0.66, 0.9404], ["Sc", 0.217, 0.4298, 0.8213], ["N", 0.6712, 0.3302, 0.9624], ["Ta", 0.6664, 0.6544, 0.6483], ["O", 0.437, 0.2644, 0.8615], ["Sc", 0.7393, 0.4672, 0.7092], ["Sc", 0.6843, 0.5257, 0.9385], ["O", 0.3457, 0.0657, 0.6731], ["Ta", 0.9312, 0.5197, 0.8249], ["Ta", 0.8275, 0.9916, 0.9463], ["O", 0.8386, 0.1673, 0.6266], ["O", 0.0318, 0.422, 0.8152], ["O", 0.3083, 0.6164, 0.8511], ["N", 0.18, 0.6786, 0.9064], ["O", 0.3283, 0.6534, 0.6258], ["O", 0.1585, 0.8357, 0.628], ["O", 0.3339, 0.0071, 0.9195], ["O", 0.4874, 0.8017, 0.9114], ["O", 0.3178, 0.1596, 0.627], ["Ta", 0.2455, 0.1901, 0.8623], ["O", 0.2134, 0.357, 0.7799], ["O", 0.8838, 0.1907, 0.7392], ["Ta", 0.3526, 0.3573, 0.7184], ["O", 0.435, 0.872, 0.6974], ["O", 0.7585, 0.8815, 0.7298], ["N", 0.2268, 0.0125, 0.7931], ["O", 0.8169, 0.9835, 0.9065], ["O", 0.8683, 0.6668, 0.7287], ["Ta", 0.182, 0.3119, 0.9271], ["N", 0.6678, 0.8323, 0.9639], ["O", 0.1936, 0.546, 0.6751], ["O", 0.6586, 0.3259, 0.6262], ["O", 0.6656, 0.5061, 0.6713], ["O", 0.9906, 0.4864, 0.9643], ["O", 0.3342, 0.3526, 0.6768], ["O", 0.8315, 0.5108, 0.9082], ["O", 0.1803, 0.3527, 0.6266], ["O", 0.4913, 0.0066, 0.9638], ["O", 0.3688, 0.8856, 0.8266], ["Sc", 0.8798, 0.0521, 0.6583], ["O", 0.1784, 0.3341, 0.9661], ["Ta", 0.5243, 0.1837, 0.9363], ["Ta", 0.1706, 0.1506, 0.7811], ["Ta", 0.3132, 0.5056, 0.6526], ["O", 0.0183, 0.4926, 0.8691], ["O", 0.498, 0.6495, 0.6716], ["O", 0.9274, 0.2442, 0.6804], ["O", 0.3438, 0.6826, 0.9645], ["Sc", 0.8264, 0.3238, 0.6527], ["Sc", 0.639, 0.3359, 0.8817], ["O", 0.5158, 0.3387, 0.9164], ["O", 0.1627, 0.3654, 0.7223], ["O", 0.8346, 0.3982, 0.7356]]}, "definitions": "The barrier for holes is the channel's valence edge less the insulator's, and that for electrons is the insulator's conduction edge less the channel's. By our own rule, the glass's valence edge passes over one filled level for every 20 anions, which in oxides usually puts it 0.2 to 0.7 eV under the highest, and with nitrogen can put it further. Its conduction edge passes over up to as many empty levels that are spread over fewer than ten atoms.", "run_times": ["r²SCAN and HSE06 on the channel's crystal (8 atoms): 8 s on 16 vCPUs (Intel Xeon).", "melt, quench and vibrations of the glass with PET-MAD, 6 runs (99 atoms): 1,818 to 2,136 s each on 4 vCPUs (AMD EPYC).", "r²SCAN relaxation of the glass in the DFT code, 6 runs (99 atoms): 211 to 496 s each on 16 vCPUs (Intel Xeon).", "levels of the glass in the DFT code, once with HSE06 and twice with dielectric-dependent PBE0, 6 runs (99 atoms): 332 to 553 s each on 16 vCPUs (Intel Xeon).", "melt and quench of the insulator on the channel with PET-MAD, 10 runs (278 atoms): 973 to 2,416 s each on 16 vCPUs (AMD EPYC, Intel Xeon).", "r²SCAN relaxation of the stack in the DFT code, 10 runs (374 atoms): 226 to 627 s each on 16 vCPUs (Intel Xeon)."]}